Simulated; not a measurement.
{"formula": "Ag2MgSiTe4", "space_group": "I-42m", "property": "point defect", "of": {"defect": "Ag vacancy"}, "method": {"name": "HSE06 supercell at one k-point, with the atoms held where r²SCAN+rVV10 left them after a search in PBEsol, and corrected for its size", "program": "VASP 6.6.1, with our DFT code for the band gap and the permittivities, and pydefect 0.10.1 for the correction"}, "notes": ["Charges from +1 to −1 were calculated, in a supercell of 48 atoms whose images lie 11.7 Å apart. There, at one mean-value k-point, away from Γ, VASP relaxed six defect structures with PBEsol, and then, with r²SCAN+rVV10, the best at each charge that the defect held. A relaxation stops, often at its first step in the second functional, once it is predicted to gain under 4 meV more in the first or 8 meV in the second, and that gain is counted. One that runs out of steps may have up to 50 meV left. The size correction (after Kumagai and Oba) uses a static permittivity of 9.8 to 9.9 by axis.", "A shallow level's depth isn't the hybrid's own, since the model takes its mass and permittivity from the study in r²SCAN.", "The remaining notes are on the crystal's structure and ground state.", "r²SCAN+rVV10 puts Cu's and Ag's filled d levels too high, so such a compound's gap is typically 0.6 to 1.1 eV too narrow, and can close.", "With spin–orbit coupling a gap in r²SCAN+rVV10 is usually too narrow, so it needn't be nearer the real one than the gap without."], "caution": "Some of these results are doubtful; see the notes after them.", "structure": {"cell": {"a": 6.27, "c": 12.535}, "sites": [["Ag", "4d", 0, 0.5, 0.25], ["Mg", "2a", 0, 0, 0], ["Si", "2b", 0, 0, 0.5], ["Te", "8i", 0.2297, 0.2297, 0.3799]], "relaxed_in": "r²SCAN+rVV10", "starting_structure": "a calculated one, made by putting other elements into a structure from the Materials Project or the Crystallography Open Database and relaxing it with the learned potential PET-OMat"}, "values": {"host_band_gap_eV": 1.42, "stable_charges": [0, -1], "transition_levels": [{"charges": "0/-1", "above_valence_band_eV": 0.07, "below_conduction_band_eV": 1.35, "kind": "shallow acceptor"}]}, "ground_state": {"method": "r²SCAN+rVV10", "program": "our DFT code", "energy_above_hull_meV_per_atom": 30, "magnetic_order": "none"}, "notes_on_the_results": {"notes": ["VASP then ran HSE06 on two of the defect's structures and on the perfect cell, with the atoms held. Those are the states that were stable in r²SCAN or might become so, and the hybrid hasn't tested any other charge. The valence-band top is the perfect cell's highest level, moved by r²SCAN's step from its k-point to the true top, and the gap of 1.4 eV is HSE06's by our DFT code. These values leave out spin–orbit coupling, which narrows the ground state's gap by 0.18 eV.", "As the Fermi level rises through the gap, the defect's charge goes from 0 to −1. (0/−1) is shallow: no deeper state of its hole was found, and a hydrogen-like model with a calculated band mass of 0.52 free-electron masses binds it by roughly 0.073 eV. No positive state was found to be stable in the gap.", "Counting from the valence-band top, the study from r²SCAN+rVV10's energies, in the same gap, has (0/−1) shallow, about 0.073 eV from the valence-band top by a hydrogen-like model.", "At a charge of −1, its 4 nearest Te (at first 2.76 Å away) move about 0.25 Å inwards.", "In HSE06 some of the charge is in a band at a charge of 0, so that state is left out.", "These further numbers aren't settled. A state at a charge of 0 isn't counted, since some of the charge is in a band. If it is counted, then by HSE06's own states, at 0 and −1, (0/−1) lies 0.11 eV above the valence-band top. The energy of so spread a hole depends on the cell. At its one k-point, the perfect crystal's highest filled level lies 0.09 eV below the valence-band top, and the hole gains up to 0.09 eV by exchange with itself."], "on_the_method": {"known_error": "This sort of defect wasn't checked systematically, but donors' levels deeper than 0.1 eV were 0.3 eV from measured ones on average, and anion vacancies' 0.5 eV."}}, "run_times": {"this_property": ["Our DFT code, r²SCAN single point, 2 runs (8 atoms): 10 s (36 k-points) and 12 s (147 k-points) on 4 vCPUs (AMD EPYC).", "Our DFT code, r²SCAN single point with band energies, 2 runs (8 atoms, 36 k-points): 12 s (bands at 17 k-points) and 16 s (bands at 39 k-points) on 4 vCPUs (AMD EPYC).", "Our DFT code, HSE06 single point with band energies (8 atoms, 75 k-points, bands at 3 k-points): 78 s on 16 vCPUs (AMD EPYC).", "Our DFT code, r²SCAN single point with band energies (8 atoms, 75 k-points, bands at 4 k-points): 12 s on 4 vCPUs (Intel Xeon Platinum 8488C).", "Our DFT code, r²SCAN DFPT Γ-point phonons, permittivity and Born charges with their ground state (8 atoms, 5×5×5 k-mesh, 7×7×7 k-mesh for the density and further k-points of its own for the field's response): 4.6 min on 4 vCPUs (Intel Xeon 6975P-C).", "pydefect, finite-size charge corrections, 6 runs: 2 to 3 s each on 4 vCPUs, summing to 13 s.", "Its runs, timed or not, include those on the perfect crystal, and the semilocal search for the defect's structures."]}}